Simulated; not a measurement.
{"material": "amorphous Si₆₈B₂₀Zr₁₂ oxide", "family": "silicate glasses and oxynitrides", "design": {"base": "Si", "second": "B", "second_percent": 20, "third": "Zr", "third_percent": 12, "fourth": null, "fourth_percent": 0, "nitrogen": 0}, "nominal_atomic_percent": {"B": 6.9, "O": 65.52, "Si": 23.45, "Zr": 4.14}, "method": "One cell of this glass, which learned potentials quenched from the melt and DFT then relaxed. One cell's values scatter about the glass's. Springs kept the hot anions from pairing. So fast a quench leaves more disorder than a real glass has, and the composition may really crystallise or unmix. VASP then calculated the cells in r²SCAN+rVV10 at one k-point, without spin. A cell counts as relaxed if no force is over 0.15 eV/Å. A learned potential proposes how the ions follow a strain or a field, and directions in which it slides are pinned. That can leave one cell's modulus a fifth too high. The moduli are Voigt's averages, an upper bound. Neighbours are counted within 1.32 times the cation's usual distance to its three nearest anions, and their means are over the cations. The mean bond length averages each kind of bond's median. The formation energy is from the elements' crystals and molecules, whose runs had their own cutoff and k-meshes, with no correction. The electrons' responses are plain r²SCAN's. The spectrum is of independent electrons on a finer mesh, with the empty bands raised by HSE06's shift. Tauc's line is fitted where α is 30,000 to 100,000 per cm, and no gap is given where it ends well below the cells' lowest transitions. The index is at 633 nm, from ε∞ in a finite field, with that spectrum's dispersion.", "check_against_measurements": {"summary": "Against measurements on dense films and bulk glasses of oxides and oxynitrides, this method's mean error, and its root-mean-square error in a change, were: density 1% low and 5% (45 cases); Young's modulus 18% low and 21% (29 cases); index 1% high and 3% (34 cases); dielectric constant κ 3% low and 37% (76 cases); Tauc gap 13% low and 23% (31 cases, and 1 with no value). Over amorphous materials of all sorts, they were 1% high and 2% for 50 bond lengths, and 1% high and 13% for 53 coordination numbers. No formation energy or thermal conductivity was compared.", "properties": {"density": {"bar": "met", "least_change_taken_as_resolved": "12%"}, "Young's modulus": {"bar": "missed, with an error in a change of 21% (23% among films), against a bar of 11% and 64% for predicting no change", "least_change_taken_as_resolved": "26%"}, "refractive index": {"bar": "missed, with an error in a change of 4.1% among films, against a bar of 3.5% and 19% for predicting no change", "least_change_taken_as_resolved": "7%"}, "dielectric constant κ": {"bar": "missed, with an error in a change of 37% (45% among films), against a bar of 15% and 90% for predicting no change", "least_change_taken_as_resolved": "57%"}, "Tauc gap": {"bar": "missed, with an error in a change of 23%, against a bar of 9% and 39% for predicting no change", "least_change_taken_as_resolved": "26%"}, "mean bond length": {"bar": "missed, with an error in a change of 2.7% among films, against a bar of 2% and 22% for predicting no change", "least_change_taken_as_resolved": "4%"}, "mean coordination number": {"bar": "missed, with an error in a change of 13% (15% among films), against a bar of 10% and 69% for predicting no change", "least_change_taken_as_resolved": "17%"}}}, "atoms_in_the_cell": {"B": 8, "O": 66, "Si": 23, "Zr": 4}, "density_g_per_cm3": 2.485, "youngs_modulus_gpa": 57.594, "mean_coordination": 3.886, "mean_bond_length_angstrom": 1.642, "formation_energy_ev_per_atom": -2.935, "static_dielectric_constant": 4.676, "refractive_index": 1.541, "tauc_gap_ev": 6.16, "bulk_modulus_gpa": 31.269, "shear_modulus_gpa": 24.138, "electronic_dielectric_constant": 2.342, "hse06_gap_between_levels_at_gamma_ev": 5.988, "failures": [], "structure_from_the_learned_potential": {"cubic_cell_side_angstrom": 11.353, "positions_angstrom": {"B": [[4.623, 0.968, 3.749], [7.345, 10.637, 8.804], [1.634, 11.208, 1.476], [6.762, 4.447, 6.901], [8.744, 1.674, 6.32], [1.282, 0.953, 5.633], [6.154, 8.791, 7.797], [8.311, 3.248, 8.071]], "O": [[5.534, 7.234, 5.348], [1.74, 1.014, 6.915], [8.88, 0.34, 6.197], [10.96, 3.117, 1.694], [9.803, 0.986, 10.71], [11.132, 4.665, 7.91], [10.52, 9.862, 10.382], [2.951, 3.636, 7.422], [10.767, 6.647, 6.217], [3.343, 8.106, 1.189], [8.781, 4.184, 8.927], [5.174, 9.766, 1.754], [3.381, 4.205, 9.836], [9.084, 2.275, 7.519], [1.319, 4.914, 5.802], [7.985, 2.08, 1.102], [1.819, 2.062, 9.23], [3.762, 1.93, 3.321], [9.23, 9.496, 4.204], [9.762, 0.371, 2.854], [8.69, 10.711, 8.839], [6.615, 0.439, 8.748], [5.561, 3.1, 1.775], [6.264, 9.678, 4.125], [3.452, 6.179, 6.592], [4.197, 5.246, 0.737], [1.933, 10.77, 9.053], [7.665, 4.878, 5.943], [10.59, 9.006, 7.246], [3.563, 9.063, 3.792], [5.63, 5.123, 7.104], [6.251, 9.412, 6.566], [0.639, 0.501, 1.135], [0.45, 11.274, 5.281], [8.931, 5.612, 1.282], [8.039, 6.984, 3.468], [11.042, 0.404, 8.478], [4.41, 10.844, 9.734], [10.193, 4.239, 5.39], [6.75, 9.385, 8.862], [3.51, 3.943, 4.954], [6.429, 5.63, 1.996], [8.442, 7.835, 6.519], [10.252, 9.449, 1.682], [0.197, 5.614, 1.628], [8.324, 4.362, 3.466], [2.223, 6.411, 10.868], [5.81, 1.321, 11.068], [3.105, 8.615, 9.849], [10.268, 7.448, 0.079], [8.355, 2.405, 5.229], [1.843, 3.965, 0.478], [1.607, 1.923, 4.749], [10.55, 5.076, 10.556], [7.003, 3.348, 7.659], [4.37, 0.266, 4.912], [3.641, 9.713, 7.353], [5.724, 0.63, 2.979], [7.745, 10.272, 2.092], [2.693, 10.604, 1.858], [6.487, 3.977, 11.152], [1.803, 3.828, 3.021], [9.69, 6.717, 8.61], [4.437, 1.988, 8.876], [1.114, 8.778, 0.281], [5.471, 7.596, 7.934]], "Si": [[3.313, 9.945, 8.937], [10.857, 8.917, 0.268], [7.948, 5.66, 2.553], [5.618, 4.585, 1.077], [9.261, 10.212, 2.71], [5.025, 6.569, 6.739], [1.277, 0.743, 8.44], [10.339, 5.928, 0.577], [6.534, 2.49, 0.579], [3.696, 9.292, 2.209], [2.854, 4.699, 6.234], [2.671, 2.905, 4.018], [10.011, 11.195, 9.623], [0.857, 4.112, 1.749], [8.649, 3.981, 4.985], [2.453, 7.977, 11.187], [5.294, 0.834, 9.611], [6.267, 10.476, 2.703], [10.057, 5.17, 9.027], [11.189, 5.095, 6.334], [3.14, 2.958, 8.854], [9.873, 7.556, 7.225], [2.903, 4.967, 11.157]], "Zr": [[9.898, 1.557, 1.244], [4.495, 9.751, 5.492], [7.333, 8.1, 4.924], [10.193, 10.341, 5.832]]}}, "structure_relaxed_by_dft": {"cubic_cell_side_angstrom": 11.29, "positions_angstrom": {"B": [[4.628, 1.026, 3.608], [7.275, 10.532, 8.724], [1.658, 11.243, 1.349], [6.758, 4.313, 7.089], [8.562, 1.555, 6.319], [1.13, 0.877, 5.549], [6.057, 8.694, 7.668], [8.303, 3.083, 8.186]], "O": [[5.891, 6.916, 5.261], [1.662, 1.075, 6.797], [8.603, 0.217, 6.203], [10.835, 3.196, 1.642], [9.677, 1.039, 10.532], [11.093, 4.62, 7.879], [10.4, 9.845, 10.394], [2.871, 3.771, 7.454], [10.555, 6.514, 6.144], [3.314, 8.075, 1.137], [8.865, 3.956, 9.057], [5.187, 9.726, 1.651], [3.463, 4.063, 9.889], [9.004, 2.145, 7.502], [1.299, 4.924, 5.723], [7.918, 2.11, 1.055], [1.746, 2.076, 9.136], [3.671, 1.87, 3.124], [9.205, 9.543, 4.232], [9.734, 0.487, 2.789], [8.638, 10.526, 8.719], [6.613, 0.436, 8.756], [5.555, 3.178, 1.82], [6.216, 9.652, 4.037], [3.553, 6.099, 6.26], [4.158, 5.291, 0.803], [1.92, 10.744, 8.953], [7.763, 4.747, 6.225], [10.79, 8.818, 7.412], [3.555, 9.129, 3.709], [5.59, 4.965, 7.149], [6.178, 9.297, 6.424], [0.671, 0.612, 1.002], [0.235, 11.148, 5.367], [8.893, 5.456, 1.347], [8.173, 7.032, 3.437], [10.94, 0.323, 8.344], [4.386, 10.806, 9.719], [10.16, 4.053, 5.375], [6.621, 9.313, 8.732], [3.431, 3.687, 4.959], [6.404, 5.718, 2.06], [8.593, 8.181, 6.496], [10.327, 9.469, 1.763], [0.217, 5.672, 1.663], [8.163, 4.398, 3.618], [2.245, 6.348, 10.716], [5.696, 1.46, 10.975], [3.094, 8.577, 9.739], [10.051, 7.455, 0.202], [8.184, 2.329, 5.25], [1.828, 3.968, 0.51], [1.502, 1.701, 4.536], [10.566, 5.13, 10.534], [6.961, 3.247, 7.902], [4.444, 0.426, 4.847], [3.677, 9.746, 7.289], [5.725, 0.662, 2.845], [7.781, 10.235, 2.062], [2.697, 10.59, 1.708], [6.45, 4.086, 11.126], [1.719, 3.799, 3.047], [9.517, 6.576, 8.548], [4.36, 1.921, 8.687], [1.072, 8.661, 0.2], [5.41, 7.485, 7.775]], "Si": [[3.308, 9.93, 8.87], [10.771, 8.877, 0.316], [7.926, 5.663, 2.622], [5.599, 4.674, 1.135], [9.288, 10.24, 2.745], [5.118, 6.4, 6.581], [1.23, 0.757, 8.327], [10.255, 5.922, 0.634], [6.472, 2.578, 0.572], [3.692, 9.292, 2.107], [2.83, 4.642, 6.123], [2.577, 2.762, 3.932], [9.913, 11.115, 9.534], [0.825, 4.147, 1.759], [8.572, 3.897, 5.08], [2.439, 7.913, 11.06], [5.249, 0.87, 9.539], [6.278, 10.441, 2.605], [10.019, 5.078, 9.022], [11.104, 5.002, 6.286], [3.103, 2.945, 8.795], [9.881, 7.492, 7.251], [2.918, 4.928, 11.118]], "Zr": [[9.83, 1.611, 1.152], [4.463, 9.851, 5.399], [7.411, 8.168, 4.855], [10.006, 10.156, 6.093]]}}, "run_times": ["melt and quench on the learned potential PET-MAD-S 1.6 (with VASP's single points, to correct its pressure), 6 runs (96 to 101 atoms): 5,533 to 7,854 s each on 4 vCPUs (AMD EPYC).", "r²SCAN+rVV10 relaxation in VASP, 6 runs (96 to 101 atoms): 275 to 1,047 s each on 16 vCPUs (AMD EPYC, Intel Xeon).", "r²SCAN response to a field in VASP, 4 runs (96 to 101 atoms): 744 to 2,463 s each on 16 vCPUs (AMD EPYC, Intel Xeon).", "r²SCAN response to a field in VASP (again, by damped steps, as the Born charges had missed their sum rule), 3 runs (96 to 101 atoms): 1,259 to 2,953 s each on 16 vCPUs (AMD EPYC).", "r²SCAN+rVV10 force constants in VASP, 4 runs (96 to 101 atoms): 366 to 901 s each on 16 vCPUs (AMD EPYC, Intel Xeon).", "r²SCAN+rVV10 elastic constants in VASP, 6 runs (96 to 101 atoms): 624 to 1,727 s each on 16 vCPUs (AMD EPYC, Intel Xeon).", "HSE06 levels in VASP, 4 runs (96 to 101 atoms): 109 to 240 s each on 16 vCPUs (AMD EPYC, Intel Xeon).", "r²SCAN optical spectrum in VASP, 4 runs (96 to 101 atoms): 555 to 709 s each on 16 vCPUs (AMD EPYC, Intel Xeon)."]}